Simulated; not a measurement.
{"formula": "BaSrRh2Si2", "space_group": "P4mm", "property": "one free layer's structure and bands, and the energy to peel it off the crystal", "method": {"name": "r²SCAN+rVV10", "program": "dft", "known_error": "In our tests its exfoliation energies lay within the wide scatter of measurements for three crystals and 35% under the one measurement for a fourth, and of gapless layers only graphene has been compared, whose work function it put 0.3 eV too low."}, "notes": ["The layer is polar, so its work functions are for its lower face and then its upper one, by the heights in its structure.", "The layer's values leave out spin–orbit coupling.", "The layer was relaxed with about 14 Å of vacuum between its images, keeping its symmetry, and wasn't tested for distortions or unstable vibrations. Its cell is converged to about 0.3% by its stress, with any steps made between relaxations in fixed cells.", "The space group and the ground state are the bulk crystal's, as are the sizes of the errors in the later notes, though their warnings about the method hold for the layer too."], "caution": "Some of these results are doubtful; see the notes after them.", "values": {"exfoliation_energy_meV_per_Å2": 46.2, "exfoliation_energy_meV_per_atom": 128, "layer_band_gap_eV": 0.0, "layer_states_at_fermi_level_per_eV_per_atom": 0.81, "layer_work_function_eV": [2.71, 2.5], "layer_step_in_vacuum_level_eV": 0.21, "layer_magnetic_order": "none", "layer_thickness_between_outermost_nuclei_Å": 5.5, "layer_strain_when_freed_percent": 0.0, "layer_spacing_in_the_crystal_Å": 9.37, "shortest_contact_between_layers_Å": 4.72}, "structure": {"free_layer": {"layer_group_in_its_standard_setting": "p4mm", "cell": {"a": 4.079, "b": 4.079, "gamma": 90.0}, "columns": ["element", "x", "y", "height_Å"], "atoms": [["Ba", 0.0, 0.0, 2.749], ["Sr", 0.5, 0.5, -2.749], ["Rh", 0.0, 0.5, -0.15], ["Rh", 0.5, 0.0, -0.15], ["Si", 0.0, 0.0, -1.371], ["Si", 0.5, 0.5, 1.066]], "relaxed_in": "r²SCAN+rVV10"}, "bulk_crystal": {"cell": {"a": 4.079, "c": 9.373}, "sites": [["Ba", "1a", 0, 0, 0], ["Sr", "1b", 0.5, 0.5, 0.3985], ["Rh", "2c", 0.5, 0, 0.6853], ["Si", "1a", 0, 0, 0.557], ["Si", "1b", 0.5, 0.5, 0.8141]], "relaxed_in": "r²SCAN+rVV10", "starting_structure": "a calculated one from the Open Quantum Materials Database"}}, "ground_state": {"method": "r²SCAN+rVV10", "program": "dft", "energy_above_hull_meV_per_atom": 2, "magnetic_order": "none"}, "notes_on_the_results": {"notes": ["Those differ slightly, which adds to the error of any difference between the runs, and can by itself fail a check.", "The shortest contact between the crystal's layers is Ba–Sr, which may be partly a chemical bond, unlike those in the van der Waals crystals of our tests."]}, "run_times": {"this_property": ["r²SCAN+rVV10 single point (6 atoms, 1,372 k-points): 25 s on 4 vCPUs (AMD EPYC).", "r²SCAN+rVV10 single point (6 atoms, 1,372 k-points): 16 s on 16 vCPUs (AMD EPYC).", "r²SCAN+rVV10 single point, 5 runs (6 atoms, 196 k-points, cell with vacuum): from 27 s to 7.5 min (spin-polarised) on 4 vCPUs (AMD EPYC), summing to 17 min.", "r²SCAN+rVV10 relaxation in a fixed cell, 4 runs (6 atoms, 196 k-points, spin-polarised, cell with vacuum): from 1.9 min (4 steps) to 3.0 min (5 steps) on 16 vCPUs (AMD EPYC), summing to 9.7 min.", "r²SCAN+rVV10 single point with band energies (6 atoms, 196 k-points, bands at 96 k-points, cell with vacuum): 22 s on 16 vCPUs (AMD EPYC).", "Together these used 3.9 vCPU-hours."]}}